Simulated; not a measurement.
{"material": "amorphous Al₀.₆Ga₀.₄O₁.₂₉N₀.₁₄ on 4H-SiC", "family": "amorphous insulators on GaN and silicon carbide", "design": {"channel": "4H-SiC", "host": "Al", "guest": "Ga", "share": 0.4, "nitrogen": 0.1}, "what": "one periodic stack of amorphous Al₀.₆Ga₀.₄O₁.₂₉N₀.₁₄ and 4H-SiC(0001), with two interfaces", "formula": "Al29Ga19C120H24N8O72Si120", "method": "Quenched from the melt with the learned potential PET-MAD, and partly relaxed in r²SCAN with the channel's inner planes held. The barriers use this stack's line-up, HSE06 edges for the channel, and dielectric-dependent PBE0 edges for the vibrating glass. The channel is two mirrored halves, whose backs are capped with hydrogen and face each other across a gap.", "check_against_measurements": {"summary": "Barriers for holes were compared with 18 photoemission values from three groups, mostly of simple oxides on GaN. A change of insulator within one group's values was 0.63 eV off, against 1.03 eV for predicting no change, but among the metal oxides alone it was hardly better than predicting no change. Barriers for electrons failed the same check (1.6 eV off, no better than no change), and oxynitrides, the interface's own dipole and the other properties are unchecked.", "properties": {"barrier for holes": {"bar": "missed, with an error in a change of 0.63 eV, where 0.5 was allowed and predicting no change gives 1.03", "least_change_taken_as_resolved": "0.65 eV"}}, "failed": {"barrier for electrons": "an error in a change of 1.63 eV, against a bar of 0.50 and 1.60 for predicting no change"}}, "known_limit": "Against 12 measured cases on GaN and SiC, ten of this method's conduction edges were within about 0.8 eV, as often high as low. MgO's was about 3 eV too low, and that of an oxide of Al and Ti 1.5 eV too high. So a change in the barrier for electrons between insulators was no better than predicting none.", "caveats": ["By our own rule, a cell is partly crystallised if its cations' strongest Bragg peak is over half a perfect crystal's. Glassy ones have 0.15 to 0.4 of it, and some lie between.", "The hybrid's gaps of these glasses can miss those of real films by about 2 eV either way. Silica's is 9.9 eV against a measured 8.9 (Afanas'ev and Stesmans, 2000), and MgO's barriers on GaN are 2.3 eV for holes and 0.1 for electrons, against a measured 1.2 and 2.8 (Supardan and colleagues, 2019)."], "against_photoemission": "This very pair wasn't compared. In the check's Al₂O₃ on 4H-SiC, the insulator's conduction edge over the channel's valence edge is 0.82 eV below one group's measured value, and the barrier for holes is 0.71 eV above one group's measured value. Nitrogen moves the valence edge, and this design may miss by another amount.", "quench_ps": 13.8, "partly_crystallised": false, "strongest_bragg_peak_of_the_cations": 0.243, "barriers_ev": {"electrons": 0.045, "holes": 2.378}, "r2scan_gap_at_one_k_point_ev": 2.518, "largest_force_left_ev_angstrom": 0.126, "structure_from_learned_potential": {"lattice_angstrom": [[9.228, 5.328, 0.0], [-9.228, 5.328, 0.0], [0.0, 0.0, 45.092]], "sites_fractional": [["Si", 0.004, 0.5116, 0.6086], ["Si", 0.1687, 0.8427, 0.6076], ["Si", 0.0045, 0.0121, 0.6083], ["Si", 0.1648, 0.3415, 0.6081], ["Si", 0.3364, 0.6734, 0.6081], ["Si", 0.3346, 0.1723, 0.6066], ["Si", 0.5036, 0.5087, 0.6085], ["Si", 0.6666, 0.8402, 0.6082], ["Si", 0.5014, 0.0052, 0.6068], ["Si", 0.6635, 0.3406, 0.609], ["Si", 0.8377, 0.6755, 0.6088], ["Si", 0.8346, 0.1744, 0.6068], ["C", 0.1702, 0.6749, 0.594], ["C", 0.3353, 0.0056, 0.5932], ["C", 0.1694, 0.1756, 0.5936], ["C", 0.3353, 0.5056, 0.5945], ["C", 0.5011, 0.8388, 0.5935], ["C", 0.5003, 0.3404, 0.5939], ["C", 0.6703, 0.6743, 0.5945], ["C", 0.8346, 0.0055, 0.5941], ["C", 0.667, 0.1748, 0.5941], ["C", 0.8332, 0.5057, 0.5952], ["C", 0.0008, 0.8413, 0.5943], ["C", 0.9999, 0.3422, 0.5936], ["Si", 0.1674, 0.668, 0.5521], ["Si", 0.3335, 0.0004, 0.5516], ["Si", 0.1671, 0.1683, 0.5519], ["Si", 0.3336, 0.5005, 0.5523], ["Si", 0.4999, 0.834, 0.5518], ["Si", 0.5, 0.3347, 0.552], ["Si", 0.6676, 0.6682, 0.5523], ["Si", 0.8335, 0.0004, 0.5521], ["Si", 0.6668, 0.1686, 0.552], ["Si", 0.8331, 0.5005, 0.5525], ["Si", 0.9995, 0.8345, 0.5522], ["Si", 1.0, 0.3351, 0.5519], ["C", 0.1667, 0.5, 0.5381], ["C", 0.3333, 0.8333, 0.5381], ["C", 0.1667, 1.0, 0.5381], ["C", 0.3333, 0.3333, 0.5381], ["C", 0.5, 0.6667, 0.5381], ["C", 0.5, 0.1667, 0.5381], ["C", 0.6667, 0.5, 0.5381], ["C", 0.8333, 0.8333, 0.5381], ["C", 0.6667, 1.0, 0.5381], ["C", 0.8333, 0.3333, 0.5381], ["C", 0.0, 0.6667, 0.5381], ["C", 0.0, 0.1667, 0.5381], ["Si", 0.1667, 0.5, 0.4961], ["Si", 0.3333, 0.8333, 0.4961], ["Si", 0.1667, 1.0, 0.4961], ["Si", 0.3333, 0.3333, 0.4961], ["Si", 0.5, 0.6667, 0.4961], ["Si", 0.5, 0.1667, 0.4961], ["Si", 0.6667, 0.5, 0.4961], ["Si", 0.8333, 0.8333, 0.4961], ["Si", 0.6667, 1.0, 0.4961], ["Si", 0.8333, 0.3333, 0.4961], ["Si", 0.0, 0.6667, 0.4961], ["Si", 0.0, 0.1667, 0.4961], ["C", 0.1667, 0.6667, 0.4821], ["C", 0.3333, 0.0, 0.4821], ["C", 0.1667, 0.1667, 0.4821], ["C", 0.3333, 0.5, 0.4821], ["C", 0.5, 0.8333, 0.4821], ["C", 0.5, 0.3333, 0.4821], ["C", 0.6667, 0.6667, 0.4821], ["C", 0.8333, 0.0, 0.4821], ["C", 0.6667, 0.1667, 0.4821], ["C", 0.8333, 0.5, 0.4821], ["C", 0.0, 0.8333, 0.4821], ["C", 0.0, 0.3333, 0.4821], ["Si", 0.1667, 0.6667, 0.4402], ["Si", 0.3333, 0.0, 0.4402], ["Si", 0.1667, 0.1667, 0.4402], ["Si", 0.3333, 0.5, 0.4402], ["Si", 0.5, 0.8333, 0.4402], ["Si", 0.5, 0.3333, 0.4402], ["Si", 0.6667, 0.6667, 0.4402], ["Si", 0.8333, 0.0, 0.4402], ["Si", 0.6667, 0.1667, 0.4402], ["Si", 0.8333, 0.5, 0.4402], ["Si", 0.0, 0.8333, 0.4402], ["Si", 0.0, 0.3333, 0.4402], ["C", 1.0, 0.5, 0.4264], ["C", 0.1667, 0.8333, 0.4264], ["C", 0.0, 0.0, 0.4264], ["C", 0.1667, 0.3333, 0.4264], ["C", 0.3333, 0.6667, 0.4264], ["C", 0.3333, 0.1667, 0.4264], ["C", 0.5, 0.5, 0.4264], ["C", 0.6667, 0.8333, 0.4264], ["C", 0.5, 1.0, 0.4264], ["C", 0.6667, 0.3333, 0.4264], ["C", 0.8333, 0.6667, 0.4264], ["C", 0.8333, 0.1667, 0.4264], ["Si", 1.0, 0.5, 0.3844], ["Si", 0.1667, 0.8333, 0.3844], ["Si", 0.0, 0.0, 0.3844], ["Si", 0.1667, 0.3333, 0.3844], ["Si", 0.3333, 0.6667, 0.3844], ["Si", 0.3333, 0.1667, 0.3844], ["Si", 0.5, 0.5, 0.3844], ["Si", 0.6667, 0.8333, 0.3844], ["Si", 0.5, 1.0, 0.3844], ["Si", 0.6667, 0.3333, 0.3844], ["Si", 0.8333, 0.6667, 0.3844], ["Si", 0.8333, 0.1667, 0.3844], ["C", 0.1667, 0.6667, 0.3704], ["C", 0.3333, 0.0, 0.3704], ["C", 0.1667, 0.1667, 0.3704], ["C", 0.3333, 0.5, 0.3704], ["C", 0.5, 0.8333, 0.3704], ["C", 0.5, 0.3333, 0.3704], ["C", 0.6667, 0.6667, 0.3704], ["C", 0.8333, 0.0, 0.3704], ["C", 0.6667, 0.1667, 0.3704], ["C", 0.8333, 0.5, 0.3704], ["C", 0.0, 0.8333, 0.3704], ["C", 0.0, 0.3333, 0.3704], ["H", 0.1667, 0.6667, 0.3467], ["H", 0.3333, 0.0, 0.3467], ["H", 0.1667, 0.1667, 0.3467], ["H", 0.3333, 0.5, 0.3467], ["H", 0.5, 0.8333, 0.3467], ["H", 0.5, 0.3333, 0.3467], ["H", 0.6667, 0.6667, 0.3467], ["H", 0.8333, 0.0, 0.3467], ["H", 0.6667, 0.1667, 0.3467], ["H", 0.8333, 0.5, 0.3467], ["H", 0.0, 0.8333, 0.3467], ["H", 0.0, 0.3333, 0.3467], ["Si", 0.9986, 0.4978, 0.0001], ["Si", 0.1609, 0.8297, 0.0005], ["Si", 0.9935, 0.9976, 0.0015], ["Si", 0.164, 0.3313, 0.9998], ["Si", 0.3268, 0.6635, 0.999], ["Si", 0.3259, 0.1615, 0.9999], ["Si", 0.4939, 0.4955, 0.9999], ["Si", 0.6597, 0.8249, 0.0001], ["Si", 0.4958, 0.9961, 0.9995], ["Si", 0.6629, 0.3318, 0.9987], ["Si", 0.8275, 0.664, 0.0001], ["Si", 0.8315, 0.1657, 0.9991], ["C", 0.1638, 0.6645, 0.0139], ["C", 0.3298, 0.9966, 0.014], ["C", 0.1616, 0.1639, 0.0145], ["C", 0.3296, 0.4988, 0.0135], ["C", 0.4956, 0.8289, 0.0136], ["C", 0.4958, 0.3294, 0.0132], ["C", 0.6618, 0.6622, 0.0143], ["C", 0.8258, 0.9956, 0.0134], ["C", 0.6639, 0.1659, 0.0125], ["C", 0.8299, 0.4974, 0.013], ["C", 0.994, 0.8305, 0.0143], ["C", 0.9975, 0.3309, 0.0139], ["Si", 0.1666, 0.6663, 0.0558], ["Si", 0.333, 0.9995, 0.0557], ["Si", 0.166, 0.1664, 0.056], ["Si", 0.3327, 0.5001, 0.0556], ["Si", 0.499, 0.8323, 0.0556], ["Si", 0.4995, 0.3325, 0.0555], ["Si", 0.6659, 0.6661, 0.056], ["Si", 0.8318, 0.9992, 0.0557], ["Si", 0.6662, 0.1669, 0.0552], ["Si", 0.8325, 0.4993, 0.0555], ["Si", 0.999, 0.8328, 0.056], ["Si", 0.9996, 0.3329, 0.0556], ["C", 0.1667, 0.5, 0.0697], ["C", 0.3333, 0.8333, 0.0697], ["C", 0.1667, 1.0, 0.0697], ["C", 0.3333, 0.3333, 0.0697], ["C", 0.5, 0.6667, 0.0697], ["C", 0.5, 0.1667, 0.0697], ["C", 0.6667, 0.5, 0.0697], ["C", 0.8333, 0.8333, 0.0697], ["C", 0.6667, 1.0, 0.0697], ["C", 0.8333, 0.3333, 0.0697], ["C", 0.0, 0.6667, 0.0697], ["C", 0.0, 0.1667, 0.0697], ["Si", 0.1667, 0.5, 0.1117], ["Si", 0.3333, 0.8333, 0.1117], ["Si", 0.1667, 1.0, 0.1117], ["Si", 0.3333, 0.3333, 0.1117], ["Si", 0.5, 0.6667, 0.1117], ["Si", 0.5, 0.1667, 0.1117], ["Si", 0.6667, 0.5, 0.1117], ["Si", 0.8333, 0.8333, 0.1117], ["Si", 0.6667, 1.0, 0.1117], ["Si", 0.8333, 0.3333, 0.1117], ["Si", 0.0, 0.6667, 0.1117], ["Si", 0.0, 0.1667, 0.1117], ["C", 0.1667, 0.6667, 0.1257], ["C", 0.3333, 0.0, 0.1257], ["C", 0.1667, 0.1667, 0.1257], ["C", 0.3333, 0.5, 0.1257], ["C", 0.5, 0.8333, 0.1257], ["C", 0.5, 0.3333, 0.1257], ["C", 0.6667, 0.6667, 0.1257], ["C", 0.8333, 0.0, 0.1257], ["C", 0.6667, 0.1667, 0.1257], ["C", 0.8333, 0.5, 0.1257], ["C", 0.0, 0.8333, 0.1257], ["C", 0.0, 0.3333, 0.1257], ["Si", 0.1667, 0.6667, 0.1675], ["Si", 0.3333, 0.0, 0.1675], ["Si", 0.1667, 0.1667, 0.1675], ["Si", 0.3333, 0.5, 0.1675], ["Si", 0.5, 0.8333, 0.1675], ["Si", 0.5, 0.3333, 0.1675], ["Si", 0.6667, 0.6667, 0.1675], ["Si", 0.8333, 0.0, 0.1675], ["Si", 0.6667, 0.1667, 0.1675], ["Si", 0.8333, 0.5, 0.1675], ["Si", 0.0, 0.8333, 0.1675], ["Si", 0.0, 0.3333, 0.1675], ["C", 1.0, 0.5, 0.1814], ["C", 0.1667, 0.8333, 0.1814], ["C", 0.0, 0.0, 0.1814], ["C", 0.1667, 0.3333, 0.1814], ["C", 0.3333, 0.6667, 0.1814], ["C", 0.3333, 0.1667, 0.1814], ["C", 0.5, 0.5, 0.1814], ["C", 0.6667, 0.8333, 0.1814], ["C", 0.5, 1.0, 0.1814], ["C", 0.6667, 0.3333, 0.1814], ["C", 0.8333, 0.6667, 0.1814], ["C", 0.8333, 0.1667, 0.1814], ["Si", 1.0, 0.5, 0.2234], ["Si", 0.1667, 0.8333, 0.2234], ["Si", 0.0, 0.0, 0.2234], ["Si", 0.1667, 0.3333, 0.2234], ["Si", 0.3333, 0.6667, 0.2234], ["Si", 0.3333, 0.1667, 0.2234], ["Si", 0.5, 0.5, 0.2234], ["Si", 0.6667, 0.8333, 0.2234], ["Si", 0.5, 1.0, 0.2234], ["Si", 0.6667, 0.3333, 0.2234], ["Si", 0.8333, 0.6667, 0.2234], ["Si", 0.8333, 0.1667, 0.2234], ["C", 0.1667, 0.6667, 0.2373], ["C", 0.3333, 0.0, 0.2373], ["C", 0.1667, 0.1667, 0.2373], ["C", 0.3333, 0.5, 0.2373], ["C", 0.5, 0.8333, 0.2373], ["C", 0.5, 0.3333, 0.2373], ["C", 0.6667, 0.6667, 0.2373], ["C", 0.8333, 0.0, 0.2373], ["C", 0.6667, 0.1667, 0.2373], ["C", 0.8333, 0.5, 0.2373], ["C", 0.0, 0.8333, 0.2373], ["C", 0.0, 0.3333, 0.2373], ["H", 0.1667, 0.6667, 0.2611], ["H", 0.3333, 0.0, 0.2611], ["H", 0.1667, 0.1667, 0.2611], ["H", 0.3333, 0.5, 0.2611], ["H", 0.5, 0.8333, 0.2611], ["H", 0.5, 0.3333, 0.2611], ["H", 0.6667, 0.6667, 0.2611], ["H", 0.8333, 0.0, 0.2611], ["H", 0.6667, 0.1667, 0.2611], ["H", 0.8333, 0.5, 0.2611], ["H", 0.0, 0.8333, 0.2611], ["H", 0.0, 0.3333, 0.2611], ["N", 0.9716, 0.5522, 0.9095], ["Al", 0.5781, 0.5543, 0.7288], ["N", 0.9783, 0.1392, 0.7916], ["O", 0.7233, 0.8108, 0.8006], ["N", 0.1864, 0.3817, 0.746], ["N", 0.3139, 0.156, 0.9621], ["O", 0.2236, 0.4769, 0.9101], ["Al", 0.8099, 0.8158, 0.8367], ["Ga", 0.153, 0.9864, 0.9473], ["O", 0.6792, 0.6923, 0.8617], ["Al", 0.4052, 0.1747, 0.7979], ["O", 0.4946, 0.4963, 0.9636], ["Al", 0.2539, 0.3469, 0.9303], ["O", 0.6223, 0.6274, 0.6929], ["Ga", 0.8097, 0.3324, 0.6969], ["O", 0.4037, 0.339, 0.9125], ["Ga", 0.4028, 0.226, 0.8797], ["O", 0.2299, 0.0965, 0.8618], ["Al", 0.4045, 0.4489, 0.8182], ["Al", 0.805, 0.0553, 0.7244], ["Ga", 0.9352, 0.1078, 0.9391], ["O", 0.3873, 0.9543, 0.8608], ["Ga", 0.376, 0.1648, 0.73], ["Al", 0.3963, 0.9386, 0.9], ["N", 0.3215, 0.7712, 0.7517], ["Al", 0.5467, 0.0199, 0.8377], ["Ga", 0.1498, 0.2157, 0.7698], ["O", 0.3597, 0.0975, 0.6926], ["O", 0.3285, 0.5392, 0.6904], ["O", 0.694, 0.5383, 0.9164], ["O", 0.2363, 0.7872, 0.9111], ["O", 0.6629, 0.3411, 0.9607], ["Al", 0.6966, 0.322, 0.8445], ["Ga", 0.1677, 0.5379, 0.6697], ["O", 0.8776, 0.7153, 0.8137], ["O", 0.5714, 0.4924, 0.8049], ["Al", 0.9978, 0.1896, 0.6667], ["O", 0.1646, 0.7093, 0.8204], ["Al", 0.0288, 0.7257, 0.6689], ["O", 0.1462, 0.8283, 0.9648], ["O", 0.3402, 0.1596, 0.6431], ["O", 0.8461, 0.6693, 0.6462], ["O", 0.8576, 0.462, 0.8336], ["O", 0.186, 0.0932, 0.7444], ["O", 0.5138, 0.0165, 0.6435], ["O", 0.5145, 0.876, 0.9096], ["O", 0.545, 0.1858, 0.8212], ["O", 0.9926, 0.9996, 0.9645], ["Ga", 0.4818, 0.2511, 0.94], ["Ga", 0.7826, 0.0522, 0.8725], ["Al", 0.5869, 0.5256, 0.8839], ["O", 0.0545, 0.8952, 0.6895], ["Ga", 0.8321, 0.5121, 0.9382], ["O", 0.4411, 0.1084, 0.7631], ["Ga", 0.0534, 0.044, 0.8848], ["O", 0.5281, 0.5303, 0.6448], ["Al", 0.0356, 0.9351, 0.7268], ["O", 0.4516, 0.8853, 0.8083], ["O", 0.6185, 0.9074, 0.853], ["O", 0.8335, 0.1649, 0.6429], ["O", 0.1511, 0.1923, 0.6892], ["O", 0.8202, 0.0055, 0.9083], ["O", 0.1602, 0.8563, 0.6434], ["O", 0.4485, 0.1205, 0.9084], ["O", 0.6477, 0.8415, 0.6446], ["Al", 0.0168, 0.3788, 0.734], ["O", 0.8393, 0.1655, 0.9632], ["O", 0.8426, 0.231, 0.7327], ["Al", 0.7192, 0.6408, 0.7908], ["O", 0.3285, 0.6755, 0.9614], ["O", 0.3486, 0.6575, 0.8604], ["O", 0.1409, 0.3448, 0.6438], ["O", 0.7297, 0.5976, 0.753], ["Al", 0.3587, 0.9202, 0.7793], ["O", 0.6478, 0.1591, 0.6864], ["Ga", 0.817, 0.9712, 0.7773], ["O", 0.4987, 0.9803, 0.9636], ["Ga", 0.217, 0.9227, 0.8419], ["O", 0.2657, 0.9883, 0.8036], ["N", 0.925, 0.0116, 0.8522], ["O", 0.3076, 0.2723, 0.7991], ["Ga", 0.5024, 0.8171, 0.732], ["N", 0.0065, 0.5293, 0.7467], ["O", 0.8351, 0.0508, 0.6873], ["Al", 0.6379, 0.6331, 0.9418], ["O", 0.0204, 0.5424, 0.6447], ["O", 0.8057, 0.6548, 0.9636], ["O", 0.7137, 0.1687, 0.8564], ["O", 0.6649, 0.9621, 0.7514], ["O", 0.0608, 0.9142, 0.9113], ["O", 0.5351, 0.6373, 0.9096], ["Al", 0.0214, 0.1782, 0.8298], ["O", 0.104, 0.1842, 0.9146], ["Al", 0.6675, 0.0065, 0.6672], ["Ga", 0.2714, 0.3646, 0.7087], ["Ga", 0.1448, 0.5871, 0.9306], ["O", 0.1144, 0.3352, 0.8493], ["O", 0.541, 0.845, 0.6924], ["O", 0.9995, 0.5046, 0.964], ["Ga", 0.5365, 0.7558, 0.8798], ["O", 0.8975, 0.9663, 0.7396], ["O", 0.0281, 0.0448, 0.6442], ["O", 0.0142, 0.3643, 0.6913], ["Al", 0.2518, 0.4686, 0.871], ["O", 0.1664, 0.3354, 0.9639], ["O", 0.4915, 0.642, 0.7459], ["Ga", 0.3045, 0.5739, 0.7625], ["O", 0.399, 0.4408, 0.8585], ["N", 0.7982, 0.5042, 0.698], ["O", 0.3437, 0.6676, 0.6444], ["Al", 0.4968, 0.8296, 0.9473], ["O", 0.04, 0.7861, 0.8584], ["O", 0.1444, 0.685, 0.6921], ["O", 0.4414, 0.3646, 0.7248], ["O", 0.6378, 0.798, 0.9624], ["O", 0.0259, 0.7753, 0.74], ["O", 0.6372, 0.3419, 0.6462], ["Al", 0.1446, 0.7017, 0.7315], ["Al", 0.5018, 0.1578, 0.6646], ["Al", 0.875, 0.5834, 0.7353], ["O", 0.5894, 0.3643, 0.868], ["Al", 0.9791, 0.6404, 0.8296], ["O", 0.3358, 0.5647, 0.8035], ["Al", 0.1824, 0.0558, 0.6688], ["Al", 0.5009, 0.676, 0.6699], ["Ga", 0.0495, 0.7418, 0.8983], ["Al", 0.326, 0.7055, 0.8239], ["Al", 0.6887, 0.5349, 0.6683]]}, "structure_after_r2scan": {"lattice_angstrom": [[9.228, 5.328, 0.0], [-9.228, 5.328, 0.0], [0.0, 0.0, 45.092]], "sites_fractional": [["Si", 0.0046, 0.5082, 0.6084], ["Si", 0.1708, 0.8402, 0.607], ["Si", 0.005, 0.0076, 0.608], ["Si", 0.1656, 0.3377, 0.608], ["Si", 0.3372, 0.6693, 0.6082], ["Si", 0.3357, 0.1693, 0.6065], ["Si", 0.5045, 0.5051, 0.6085], ["Si", 0.6668, 0.8361, 0.6082], ["Si", 0.5021, 0.0011, 0.6066], ["Si", 0.6641, 0.3362, 0.6087], ["Si", 0.8386, 0.6711, 0.6088], ["Si", 0.8352, 0.1702, 0.6072], ["C", 0.1712, 0.6721, 0.594], ["C", 0.3368, 0.0033, 0.593], ["C", 0.17, 0.1724, 0.5936], ["C", 0.3358, 0.502, 0.5945], ["C", 0.5015, 0.8351, 0.5935], ["C", 0.5012, 0.3376, 0.5939], ["C", 0.6715, 0.6713, 0.5947], ["C", 0.835, 0.0021, 0.5942], ["C", 0.6681, 0.1713, 0.5942], ["C", 0.8339, 0.5021, 0.5951], ["C", 0.0016, 0.8377, 0.5943], ["C", 0.0004, 0.3389, 0.5938], ["Si", 0.1678, 0.6676, 0.5521], ["Si", 0.3338, 0.0, 0.5516], ["Si", 0.1673, 0.168, 0.5519], ["Si", 0.3337, 0.4998, 0.5523], ["Si", 0.4998, 0.8333, 0.5519], ["Si", 0.5001, 0.3342, 0.552], ["Si", 0.6679, 0.6678, 0.5524], ["Si", 0.8335, 0.9997, 0.5522], ["Si", 0.6671, 0.168, 0.5521], ["Si", 0.8331, 0.4998, 0.5525], ["Si", 0.9995, 0.8338, 0.5522], ["Si", 0.9998, 0.3345, 0.5521], ["C", 0.1667, 0.5, 0.5381], ["C", 0.3333, 0.8333, 0.5381], ["C", 0.1667, 1.0, 0.5381], ["C", 0.3333, 0.3333, 0.5381], ["C", 0.5, 0.6667, 0.5381], ["C", 0.5, 0.1667, 0.5381], ["C", 0.6667, 0.5, 0.5381], ["C", 0.8333, 0.8333, 0.5381], ["C", 0.6667, 1.0, 0.5381], ["C", 0.8333, 0.3333, 0.5381], ["C", 0.0, 0.6667, 0.5381], ["C", 0.0, 0.1667, 0.5381], ["Si", 0.1667, 0.5, 0.4961], ["Si", 0.3333, 0.8333, 0.4961], ["Si", 0.1667, 1.0, 0.4961], ["Si", 0.3333, 0.3333, 0.4961], ["Si", 0.5, 0.6667, 0.4961], ["Si", 0.5, 0.1667, 0.4961], ["Si", 0.6667, 0.5, 0.4961], ["Si", 0.8333, 0.8333, 0.4961], ["Si", 0.6667, 1.0, 0.4961], ["Si", 0.8333, 0.3333, 0.4961], ["Si", 0.0, 0.6667, 0.4961], ["Si", 0.0, 0.1667, 0.4961], ["C", 0.1667, 0.6667, 0.4821], ["C", 0.3333, 0.0, 0.4821], ["C", 0.1667, 0.1667, 0.4821], ["C", 0.3333, 0.5, 0.4821], ["C", 0.5, 0.8333, 0.4821], ["C", 0.5, 0.3333, 0.4821], ["C", 0.6667, 0.6667, 0.4821], ["C", 0.8333, 0.0, 0.4821], ["C", 0.6667, 0.1667, 0.4821], ["C", 0.8333, 0.5, 0.4821], ["C", 0.0, 0.8333, 0.4821], ["C", 0.0, 0.3333, 0.4821], ["Si", 0.1667, 0.6667, 0.4402], ["Si", 0.3333, 0.0, 0.4402], ["Si", 0.1667, 0.1667, 0.4402], ["Si", 0.3333, 0.5, 0.4402], ["Si", 0.5, 0.8333, 0.4402], ["Si", 0.5, 0.3333, 0.4402], ["Si", 0.6667, 0.6667, 0.4402], ["Si", 0.8333, 0.0, 0.4402], ["Si", 0.6667, 0.1667, 0.4402], ["Si", 0.8333, 0.5, 0.4402], ["Si", 0.0, 0.8333, 0.4402], ["Si", 0.0, 0.3333, 0.4402], ["C", 1.0, 0.5, 0.4264], ["C", 0.1667, 0.8333, 0.4264], ["C", 0.0, 0.0, 0.4264], ["C", 0.1667, 0.3333, 0.4264], ["C", 0.3333, 0.6667, 0.4264], ["C", 0.3333, 0.1667, 0.4264], ["C", 0.5, 0.5, 0.4264], ["C", 0.6667, 0.8333, 0.4264], ["C", 0.5, 1.0, 0.4264], ["C", 0.6667, 0.3333, 0.4264], ["C", 0.8333, 0.6667, 0.4264], ["C", 0.8333, 0.1667, 0.4264], ["Si", 1.0, 0.5, 0.3844], ["Si", 0.1667, 0.8333, 0.3844], ["Si", 0.0, 0.0, 0.3844], ["Si", 0.1667, 0.3333, 0.3844], ["Si", 0.3333, 0.6667, 0.3844], ["Si", 0.3333, 0.1667, 0.3844], ["Si", 0.5, 0.5, 0.3844], ["Si", 0.6667, 0.8333, 0.3844], ["Si", 0.5, 1.0, 0.3844], ["Si", 0.6667, 0.3333, 0.3844], ["Si", 0.8333, 0.6667, 0.3844], ["Si", 0.8333, 0.1667, 0.3844], ["C", 0.1667, 0.6667, 0.3704], ["C", 0.3333, 0.0, 0.3704], ["C", 0.1667, 0.1667, 0.3704], ["C", 0.3333, 0.5, 0.3704], ["C", 0.5, 0.8333, 0.3704], ["C", 0.5, 0.3333, 0.3704], ["C", 0.6667, 0.6667, 0.3704], ["C", 0.8333, 0.0, 0.3704], ["C", 0.6667, 0.1667, 0.3704], ["C", 0.8333, 0.5, 0.3704], ["C", 0.0, 0.8333, 0.3704], ["C", 0.0, 0.3333, 0.3704], ["H", 0.1667, 0.6667, 0.3467], ["H", 0.3333, 0.0, 0.3467], ["H", 0.1667, 0.1667, 0.3467], ["H", 0.3333, 0.5, 0.3467], ["H", 0.5, 0.8333, 0.3467], ["H", 0.5, 0.3333, 0.3467], ["H", 0.6667, 0.6667, 0.3467], ["H", 0.8333, 0.0, 0.3467], ["H", 0.6667, 0.1667, 0.3467], ["H", 0.8333, 0.5, 0.3467], ["H", 0.0, 0.8333, 0.3467], ["H", 0.0, 0.3333, 0.3467], ["Si", 0.999, 0.4969, 0.0007], ["Si", 0.1636, 0.8311, 0.9999], ["Si", 0.996, 0.9956, 0.0013], ["Si", 0.1622, 0.3278, 0.0005], ["Si", 0.328, 0.662, 0.9993], ["Si", 0.3299, 0.1629, 0.9998], ["Si", 0.494, 0.4935, 0.9998], ["Si", 0.6628, 0.8236, 0.0001], ["Si", 0.4981, 0.9945, 0.9995], ["Si", 0.6661, 0.3303, 0.9992], ["Si", 0.8293, 0.6619, 0.0008], ["Si", 0.8331, 0.164, 0.9989], ["C", 0.1653, 0.6648, 0.0137], ["C", 0.3327, 0.9973, 0.0136], ["C", 0.1637, 0.1626, 0.0145], ["C", 0.3295, 0.4963, 0.0133], ["C", 0.4974, 0.8274, 0.0135], ["C", 0.4987, 0.3299, 0.0132], ["C", 0.6621, 0.6599, 0.0142], ["C", 0.8281, 0.9943, 0.0133], ["C", 0.6654, 0.1637, 0.0126], ["C", 0.8312, 0.496, 0.0138], ["C", 0.996, 0.8292, 0.0142], ["C", 0.9979, 0.3298, 0.0142], ["Si", 0.1669, 0.6666, 0.0557], ["Si", 0.3334, 0.9997, 0.0555], ["Si", 0.1662, 0.1659, 0.056], ["Si", 0.3326, 0.4996, 0.0556], ["Si", 0.4993, 0.8321, 0.0556], ["Si", 0.4999, 0.3326, 0.0555], ["Si", 0.6657, 0.6655, 0.056], ["Si", 0.8321, 0.9989, 0.0556], ["Si", 0.6665, 0.1664, 0.0552], ["Si", 0.8327, 0.4989, 0.0558], ["Si", 0.9993, 0.8326, 0.0559], ["Si", 0.9996, 0.3325, 0.0558], ["C", 0.1667, 0.5, 0.0697], ["C", 0.3333, 0.8333, 0.0697], ["C", 0.1667, 1.0, 0.0697], ["C", 0.3333, 0.3333, 0.0697], ["C", 0.5, 0.6667, 0.0697], ["C", 0.5, 0.1667, 0.0697], ["C", 0.6667, 0.5, 0.0697], ["C", 0.8333, 0.8333, 0.0697], ["C", 0.6667, 1.0, 0.0697], ["C", 0.8333, 0.3333, 0.0697], ["C", 0.0, 0.6667, 0.0697], ["C", 0.0, 0.1667, 0.0697], ["Si", 0.1667, 0.5, 0.1117], ["Si", 0.3333, 0.8333, 0.1117], ["Si", 0.1667, 1.0, 0.1117], ["Si", 0.3333, 0.3333, 0.1117], ["Si", 0.5, 0.6667, 0.1117], ["Si", 0.5, 0.1667, 0.1117], ["Si", 0.6667, 0.5, 0.1117], ["Si", 0.8333, 0.8333, 0.1117], ["Si", 0.6667, 1.0, 0.1117], ["Si", 0.8333, 0.3333, 0.1117], ["Si", 0.0, 0.6667, 0.1117], ["Si", 0.0, 0.1667, 0.1117], ["C", 0.1667, 0.6667, 0.1257], ["C", 0.3333, 0.0, 0.1257], ["C", 0.1667, 0.1667, 0.1257], ["C", 0.3333, 0.5, 0.1257], ["C", 0.5, 0.8333, 0.1257], ["C", 0.5, 0.3333, 0.1257], ["C", 0.6667, 0.6667, 0.1257], ["C", 0.8333, 0.0, 0.1257], ["C", 0.6667, 0.1667, 0.1257], ["C", 0.8333, 0.5, 0.1257], ["C", 0.0, 0.8333, 0.1257], ["C", 0.0, 0.3333, 0.1257], ["Si", 0.1667, 0.6667, 0.1675], ["Si", 0.3333, 0.0, 0.1675], ["Si", 0.1667, 0.1667, 0.1675], ["Si", 0.3333, 0.5, 0.1675], ["Si", 0.5, 0.8333, 0.1675], ["Si", 0.5, 0.3333, 0.1675], ["Si", 0.6667, 0.6667, 0.1675], ["Si", 0.8333, 0.0, 0.1675], ["Si", 0.6667, 0.1667, 0.1675], ["Si", 0.8333, 0.5, 0.1675], ["Si", 0.0, 0.8333, 0.1675], ["Si", 0.0, 0.3333, 0.1675], ["C", 1.0, 0.5, 0.1814], ["C", 0.1667, 0.8333, 0.1814], ["C", 0.0, 0.0, 0.1814], ["C", 0.1667, 0.3333, 0.1814], ["C", 0.3333, 0.6667, 0.1814], ["C", 0.3333, 0.1667, 0.1814], ["C", 0.5, 0.5, 0.1814], ["C", 0.6667, 0.8333, 0.1814], ["C", 0.5, 1.0, 0.1814], ["C", 0.6667, 0.3333, 0.1814], ["C", 0.8333, 0.6667, 0.1814], ["C", 0.8333, 0.1667, 0.1814], ["Si", 1.0, 0.5, 0.2234], ["Si", 0.1667, 0.8333, 0.2234], ["Si", 0.0, 0.0, 0.2234], ["Si", 0.1667, 0.3333, 0.2234], ["Si", 0.3333, 0.6667, 0.2234], ["Si", 0.3333, 0.1667, 0.2234], ["Si", 0.5, 0.5, 0.2234], ["Si", 0.6667, 0.8333, 0.2234], ["Si", 0.5, 1.0, 0.2234], ["Si", 0.6667, 0.3333, 0.2234], ["Si", 0.8333, 0.6667, 0.2234], ["Si", 0.8333, 0.1667, 0.2234], ["C", 0.1667, 0.6667, 0.2373], ["C", 0.3333, 0.0, 0.2373], ["C", 0.1667, 0.1667, 0.2373], ["C", 0.3333, 0.5, 0.2373], ["C", 0.5, 0.8333, 0.2373], ["C", 0.5, 0.3333, 0.2373], ["C", 0.6667, 0.6667, 0.2373], ["C", 0.8333, 0.0, 0.2373], ["C", 0.6667, 0.1667, 0.2373], ["C", 0.8333, 0.5, 0.2373], ["C", 0.0, 0.8333, 0.2373], ["C", 0.0, 0.3333, 0.2373], ["H", 0.1667, 0.6667, 0.2611], ["H", 0.3333, 0.0, 0.2611], ["H", 0.1667, 0.1667, 0.2611], ["H", 0.3333, 0.5, 0.2611], ["H", 0.5, 0.8333, 0.2611], ["H", 0.5, 0.3333, 0.2611], ["H", 0.6667, 0.6667, 0.2611], ["H", 0.8333, 0.0, 0.2611], ["H", 0.6667, 0.1667, 0.2611], ["H", 0.8333, 0.5, 0.2611], ["H", 0.0, 0.8333, 0.2611], ["H", 0.0, 0.3333, 0.2611], ["N", 0.9909, 0.5402, 0.9094], ["Al", 0.5865, 0.5403, 0.7278], ["N", 0.9939, 0.1141, 0.7926], ["O", 0.7337, 0.7911, 0.8009], ["N", 0.189, 0.3593, 0.7459], ["N", 0.3235, 0.1682, 0.9614], ["O", 0.2447, 0.4573, 0.9129], ["Al", 0.8196, 0.7965, 0.8365], ["Ga", 0.1586, 0.9935, 0.9455], ["O", 0.6901, 0.6739, 0.8617], ["Al", 0.4198, 0.1504, 0.7947], ["O", 0.4874, 0.4893, 0.9628], ["Al", 0.2964, 0.3397, 0.9365], ["O", 0.6287, 0.6195, 0.6925], ["Ga", 0.8097, 0.3155, 0.6976], ["O", 0.4394, 0.3388, 0.913], ["Ga", 0.4182, 0.2239, 0.8792], ["O", 0.2401, 0.0929, 0.8629], ["Al", 0.4184, 0.4197, 0.8185], ["Al", 0.8083, 0.0333, 0.7242], ["Ga", 0.9777, 0.1436, 0.9416], ["O", 0.3989, 0.9422, 0.8609], ["Ga", 0.3902, 0.1579, 0.7287], ["Al", 0.4114, 0.9274, 0.8996], ["N", 0.318, 0.7369, 0.7529], ["Al", 0.5538, 0.9987, 0.8368], ["Ga", 0.1601, 0.1944, 0.7691], ["O", 0.3607, 0.0847, 0.6916], ["O", 0.3296, 0.5265, 0.6904], ["O", 0.7195, 0.5395, 0.9169], ["O", 0.2548, 0.7746, 0.9114], ["O", 0.6704, 0.3355, 0.9613], ["Al", 0.7082, 0.3048, 0.8426], ["Ga", 0.169, 0.5221, 0.6688], ["O", 0.8922, 0.6985, 0.8138], ["O", 0.5893, 0.4731, 0.8066], ["Al", 0.998, 0.1765, 0.6665], ["O", 0.1769, 0.6726, 0.8121], ["Al", 0.0376, 0.716, 0.6675], ["O", 0.1561, 0.8383, 0.9642], ["O", 0.3415, 0.1547, 0.6428], ["O", 0.8492, 0.6604, 0.6463], ["O", 0.8739, 0.4454, 0.8329], ["O", 0.1966, 0.0755, 0.7438], ["O", 0.5142, 0.009, 0.6432], ["O", 0.5327, 0.8687, 0.9101], ["O", 0.5508, 0.1633, 0.8211], ["O", 0.9986, 0.0, 0.9643], ["Ga", 0.4959, 0.23, 0.9401], ["Ga", 0.7979, 0.0429, 0.871], ["Al", 0.6073, 0.5115, 0.8849], ["O", 0.0587, 0.8804, 0.6891], ["Ga", 0.8533, 0.5102, 0.9385], ["O", 0.4759, 0.1338, 0.7602], ["Ga", 0.0497, 0.0354, 0.8879], ["O", 0.529, 0.524, 0.6448], ["Al", 0.0464, 0.9194, 0.7265], ["O", 0.4506, 0.8471, 0.8107], ["O", 0.6285, 0.8908, 0.8543], ["O", 0.8349, 0.1575, 0.6433], ["O", 0.1512, 0.1784, 0.6888], ["O", 0.8804, 0.0508, 0.9066], ["O", 0.1656, 0.854, 0.6431], ["O", 0.4548, 0.1057, 0.9081], ["O", 0.6466, 0.8342, 0.6447], ["Al", 0.0185, 0.3574, 0.7341], ["O", 0.8449, 0.1644, 0.963], ["O", 0.8457, 0.2082, 0.7331], ["Al", 0.7303, 0.6223, 0.7909], ["O", 0.3333, 0.6714, 0.9617], ["O", 0.3533, 0.6276, 0.8621], ["O", 0.1419, 0.3379, 0.644], ["O", 0.7358, 0.5828, 0.753], ["Al", 0.3029, 0.825, 0.7877], ["O", 0.6472, 0.1461, 0.6864], ["Ga", 0.829, 0.9524, 0.7772], ["O", 0.5027, 0.9783, 0.9634], ["Ga", 0.2354, 0.9354, 0.8442], ["O", 0.2742, 0.9639, 0.8036], ["N", 0.9342, 0.9874, 0.8524], ["O", 0.3184, 0.2466, 0.7996], ["Ga", 0.5055, 0.8006, 0.7338], ["N", 0.0044, 0.5076, 0.7457], ["O", 0.8353, 0.0355, 0.6869], ["Al", 0.648, 0.6236, 0.9422], ["O", 0.0232, 0.5386, 0.6447], ["O", 0.8083, 0.6488, 0.9644], ["O", 0.7251, 0.1509, 0.854], ["O", 0.6742, 0.9394, 0.7522], ["O", 0.0686, 0.8973, 0.91], ["O", 0.551, 0.6257, 0.9096], ["Al", 0.0435, 0.1538, 0.8304], ["O", 0.147, 0.1718, 0.9186], ["Al", 0.6669, 0.9952, 0.6675], ["Ga", 0.275, 0.3502, 0.7076], ["Ga", 0.1641, 0.5733, 0.9299], ["O", 0.1235, 0.3036, 0.8529], ["O", 0.5427, 0.8323, 0.6938], ["O", 0.9999, 0.5018, 0.9647], ["Ga", 0.5457, 0.7385, 0.8802], ["O", 0.9078, 0.9509, 0.7391], ["O", 0.0285, 0.0355, 0.644], ["O", 0.0135, 0.3486, 0.6912], ["Al", 0.2639, 0.4382, 0.8739], ["O", 0.1598, 0.3217, 0.9639], ["O", 0.4992, 0.6241, 0.7464], ["Ga", 0.313, 0.5466, 0.7626], ["O", 0.4105, 0.4133, 0.8593], ["N", 0.7902, 0.4827, 0.6986], ["O", 0.3445, 0.6594, 0.6446], ["Al", 0.503, 0.8263, 0.9479], ["O", 0.0777, 0.7635, 0.8564], ["O", 0.1472, 0.6705, 0.6916], ["O", 0.4453, 0.3554, 0.7224], ["O", 0.6411, 0.7923, 0.9627], ["O", 0.0336, 0.7581, 0.7401], ["O", 0.6388, 0.3348, 0.6461], ["Al", 0.1464, 0.6781, 0.7308], ["Al", 0.5036, 0.1497, 0.6642], ["Al", 0.8775, 0.5664, 0.7347], ["O", 0.6106, 0.3512, 0.8684], ["Al", 0.9973, 0.6227, 0.8273], ["O", 0.3462, 0.5314, 0.8042], ["Al", 0.1838, 0.0418, 0.668], ["Al", 0.5032, 0.6659, 0.67], ["Ga", 0.0703, 0.7301, 0.8977], ["Al", 0.3351, 0.6665, 0.8253], ["Al", 0.6913, 0.5237, 0.668]]}, "definitions": "The barrier for holes is the channel's valence edge less the insulator's, and that for electrons is the insulator's conduction edge less the channel's. By our own rule, the glass's valence edge passes over one filled level for every 20 anions, which in oxides usually puts it 0.2 to 0.7 eV under the highest, and with nitrogen can put it further. Its conduction edge passes over up to as many empty levels that are spread over fewer than ten atoms.", "run_times": ["r²SCAN and HSE06 on the channel's crystal (8 atoms): 8 s on 16 vCPUs (Intel Xeon).", "melt, quench and vibrations of the glass with PET-MAD, 6 runs (126 atoms): 2,597 to 2,928 s each on 4 vCPUs (AMD EPYC).", "r²SCAN relaxation of the glass in the DFT code, 6 runs (126 atoms): 178 to 878 s each on 16 vCPUs (AMD EPYC, Intel Xeon).", "levels of the glass in the DFT code, once with HSE06 and twice with dielectric-dependent PBE0, 6 runs (126 atoms): 267 to 640 s each on 16 vCPUs (AMD EPYC, Intel Xeon).", "melt and quench of the insulator on the channel with PET-MAD, 10 runs (296 atoms): 1,294 to 2,196 s each on 16 vCPUs (AMD EPYC).", "r²SCAN relaxation of the stack in the DFT code, 10 runs (392 atoms): 162 to 432 s each on 16 vCPUs (AMD EPYC, Intel Xeon)."]}